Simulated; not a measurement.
{"formula": "Zr2Pt2InSb", "space_group": "I-42d", "property": "orbital make-up of the electronic states", "method": {"name": "r²SCAN, with Löwdin's projections of the states", "program": "our DFT code", "known_error": "In our tests on 61 crystals, our DFT code and VASP agreed within 0.05 eV on a centre and 1 point on a share nine times in ten, but another choice of orbitals often changes a share by 10 to 60% of itself, and typically moves a centre by 0.1 eV, or by 0.3 for an early metal's d and 0.7 for a metal's p."}, "notes": ["Our DFT code projects the states on free atoms' orbitals, made orthogonal by Löwdin's method, and our own script averages over energy, so counts and shares are approximate.", "A shell's centre is the mean energy of the middle 80% of its filled states, over all its element's atoms, and its marks are the means around their 10% and 90% points. Its count includes its share of the bonds, so a formally empty shell has one too.", "Energies are from the valence-band top, and states are counted down to −12 eV, or −17 for Zr 4d, In 5s, In 5p, Sb 5s and Sb 5p. A shell may have gaps between its marks, so its centre is a mean and needn't be a level. Weight in a distant band can pull a mark far out, and the centre too.", "The shares of the highest filled and the lowest empty state are means over any states that are degenerate with them. Those within 0.3 eV can differ, since a flatter band nearby can outweigh that state.", "The rest of the states lies in shells that aren't named, such as most elements' outer s, or in no orbital, as between the atoms. Most metals' empty p shells aren't projected on, so their neighbours' counts and shares take in part of that weight.", "These states are calculated without spin–orbit coupling, which would split In 5p, Pt 5d and Sb 5p.", "The remaining notes are on the crystal's structure and ground state.", "In an intermetallic compound, boride, carbide or silicide of a transition metal, the gap in r²SCAN can be too wide as well as too narrow.", "With spin–orbit coupling a gap in r²SCAN is usually too narrow, so it needn't be nearer the real one than the gap without."], "structure": {"cell": {"a": 6.374, "c": 12.792}, "sites": [["Zr", "8c", 0, 0, 0.2454], ["Pt", "8d", 0.2548, 0.25, 0.125], ["In", "4a", 0, 0, 0], ["Sb", "4b", 0, 0, 0.5]], "relaxed_in": "r²SCAN", "starting_structure": "a calculated one from the Open Quantum Materials Database"}, "values": {"filled_shells": {"Zr 4d": {"electrons_per_atom": 3.0, "centre_eV": -2.2, "lower_mark_eV": -5.5, "upper_mark_eV": -0.3}, "Pt 5d": {"electrons_per_atom": 8.9, "centre_eV": -3.83, "lower_mark_eV": -5.1, "upper_mark_eV": -2.5}, "In 5s": {"electrons_per_atom": 1.2, "centre_eV": -5.75, "lower_mark_eV": -7.3, "upper_mark_eV": -2.1}, "In 5p": {"electrons_per_atom": 2.5, "centre_eV": -2.12, "lower_mark_eV": -5.1, "upper_mark_eV": -0.3}, "Sb 5s": {"electrons_per_atom": 1.6, "centre_eV": -10.04, "lower_mark_eV": -10.8, "upper_mark_eV": -4.4}, "Sb 5p": {"electrons_per_atom": 3.6, "centre_eV": -3.51, "lower_mark_eV": -5.7, "upper_mark_eV": -0.9}}, "shares_within_0.3_eV_of_the_valence_band_top_percent": {"Zr 4d": 64, "In 5p": 22, "Pt 5d": 4, "Sb 5p": 2, "the rest": 7}, "shares_within_0.3_eV_of_the_conduction_band_bottom_percent": {"Zr 4d": 52, "Pt 5d": 23, "In 5p": 13, "Sb 5p": 9, "the rest": 3}, "shares_of_the_highest_filled_state_percent": {"Zr 4d": 80, "In 5p": 10, "Pt 5d": 3, "the rest": 7}, "shares_of_the_lowest_empty_state_percent": {"Zr 4d": 48, "Pt 5d": 26, "In 5p": 16, "Sb 5p": 7, "the rest": 2}}, "ground_state": {"method": "r²SCAN", "program": "our DFT code", "energy_above_hull_meV_per_atom": 0, "magnetic_order": "none"}, "run_times": {"this_property": ["Our DFT code, r²SCAN single point with density of states (12 atoms, 5×5×5 k-mesh, 10×10×10 k-mesh for the density of states): 36 s on 16 vCPUs (AMD EPYC)."]}}